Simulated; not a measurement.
{"formula": "NiSO4", "space_group": "Cmcm", "property": "altermagnetism and spin splitting", "method": {"name": "r²SCAN+U (U = 2.4 eV on Ni)", "program": "dft", "known_error": "Its classing of a given order agreed with a second analysis for all 137 antiferromagnets in our tests, so it is as sure as the calculated order and structure."}, "notes": ["The remaining notes are on the crystal's structure and ground state.", "In our tests on oxides of divalent Mn or Ni, the gap in r²SCAN with a U was mostly too narrow, by up to 1.8 eV.", "r²SCAN+U can choose the wrong magnetic order, or give one to a crystal that really has none."], "structure": {"cell": {"a": 5.171, "b": 7.864, "c": 6.323}, "sites": [["Ni", "4a", 0, 0, 0], ["S", "4c", 0, 0.3516, 0.25], ["O", "8f", 0, 0.2516, 0.0564], ["O", "8g", 0.2352, 0.465, 0.25]], "relaxed_in": "r²SCAN+U (U = 2.4 eV on Ni)", "starting_structure": "a measured one from the Crystallography Open Database"}, "values": {"is_altermagnet": false, "largest_spin_moment_within_a_sphere_μB": 1.73, "best_other_order_less_best_altermagnet_meV_per_magnetic_atom": -2.4}, "measured": ["Measured: ordered moment 2.1 μB (CrVO4 type, for Ni, neutron diffraction).", "Measured: ordered moment 2.1 μB (orthorhombic, for Ni, 4.2 K)."], "ground_state": {"method": "r²SCAN+U", "program": "dft", "energy_above_hull_meV_per_atom": 0, "magnetic_order": "antiferromagnetic"}, "notes_on_the_results": {"notes": ["In the calculated order, spins are parallel out to 3.16 Å, and opposed in all of the Ni–Ni pairs at 4.71 Å and in none at 5.17 Å. The real crystal's pattern can be another.", "It isn't an altermagnet, since a translation takes one spin's atoms to the other's, which makes the two spins' bands the same at every k-point. Of the orders that were searched, the best altermagnet lies 2.4 meV per Ni higher. That compares the best order of each sort on the structure and k-points of the search's rougher runs, and so leaves out what each gains by relaxing."]}}